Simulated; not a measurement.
{"formula": "Ba8IrPd3", "space_group": "C222", "property": "plasma frequency and Fermi velocity", "method": {"name": "r²SCAN", "program": "The DFT code and BoltzTraP2 26.3.1", "known_error": "In our tests on 28 metals, its plasma frequencies missed the measured ones by 13% in the median and were mostly too high, most of all in the magnets Fe and FeSn, at 1.7 and 2.6 times the measured."}, "notes": ["BoltzTraP2 interpolated the bands from 487 irreducible k-points. The sums over the Fermi surface are at 300 K, without spin–orbit coupling. The plasma frequency is Drude's, unscreened. All electrons are taken to have one mean free path λ, which isn't calculated. Correlations that make electrons heavier are left out."], "values": {"plasma_frequency_eV": 1.8, "rms_fermi_velocity_1e5_m_per_s": 3.08, "resistivity_times_mean_free_path_1e-16_ohm_m2": 50.1, "lowest_plasma_frequency_eV": 1.6, "highest_plasma_frequency_eV": 1.96, "resistivity_times_mean_free_path_along_best_axis_1e-16_ohm_m2": 42.4, "resistivity_times_mean_free_path_along_worst_axis_1e-16_ohm_m2": 57.8}, "structure": {"cell": {"a": 9.061, "b": 13.179, "c": 9.105}, "sites": [["Ba", "4g", 0, 0.2309, 0], ["Ba", "4h", 0, 0.2412, 0.5], ["Ba", "8l", 0.2328, 0.0101, 0.2404], ["Ir", "2a", 0, 0, 0], ["Pd", "2d", 0, 0, 0.5], ["Pd", "4k", 0.25, 0.25, 0.2542]], "relaxed_in": "r²SCAN", "starting_structure": "a calculated one from the Alexandria database"}, "ground_state": {"method": "r²SCAN", "program": "dft", "energy_above_hull_meV_per_atom": 15, "magnetic_order": "none"}, "notes_on_the_results": {"notes": ["The plasma frequency is 1.96 eV along b, 1.84 along a and 1.60 along c, with a root mean square of 1.80. On their own k-mesh, these sums have 0.59 states per eV and atom at the Fermi level.", "The resistivity times λ is 42.4 × 10⁻¹⁶ Ω m² along b, 52.4 along a and 57.8 along c, with a harmonic mean of 50.1."]}, "run_times": {"this_property": ["r²SCAN single point with band energies, 7 runs (12 atoms, 90 k-points): from 16 s (bands at 32 k-points) to 1.9 min (bands at 320 k-points) on 16 vCPUs (AMD EPYC), summing to 8.4 min.", "BoltzTraP2, band interpolation and Boltzmann transport, 4 runs (12 atoms, 7 bands): from 3 s (32 irreducible k-points) to 4 s (487 irreducible k-points) on 4 vCPUs (AMD EPYC), summing to 13 s.", "Together these used 2.3 vCPU-hours."]}}